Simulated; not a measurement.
{"formula": "InVF6", "space_group": "Fm-3m", "property": "effective masses", "method": {"name": "r²SCAN+U without spin–orbit coupling or phonons, as the bare bands' conductivity masses, averaged over each edge's carriers at 300 K", "program": "The DFT code and BoltzTraP2 26.3.1"}, "notes": ["The distance to the next band is the least at one k-point, among the states within 0.1 eV of the edge.", "The masses are averaged over magnetic domains.", "A density-of-states mass is that of one band with both spins which would hold as many carriers.", "Spin–orbit coupling on its heavy atoms can change the masses markedly.", "The moments are held in their order, which a real crystal may have lost at 300 K. Another order, even of nearly the same energy, can halve or double a heavy mass.", "These masses can depend strongly on the U, and with the same U two codes differed by a quarter in one of our tests. Real carriers in such a crystal may hop as small polarons, which are left out.", "The remaining notes are on the crystal's structure and ground state.", "In our tests on five chlorides and bromides, the gap in r²SCAN with a U was up to 1.5 eV too narrow. We have tested no fluoride, whose gap may be several eV too narrow.", "r²SCAN+U can choose the wrong magnetic order, or give one to a crystal that really has none."], "caution": "Some of these results are doubtful; see the notes after them.", "values": {"electron_mass_mₑ": 34, "electron_density_of_states_mass_mₑ": 14, "effective_density_of_conduction_states_at_300_K_per_cm3": 1.3e+21, "conduction_bottom_at": "L", "distance_to_the_next_conduction_band_of_its_spin_eV": 0.7, "distance_to_the_conduction_bottom_of_the_other_spin_eV": 1.25, "hole_mass_mₑ": 13, "hole_density_of_states_mass_mₑ": 11, "effective_density_of_valence_states_at_300_K_per_cm3": 9.3e+20, "valence_top_at": "X", "distance_to_the_next_valence_band_of_its_spin_eV": 0.0, "distance_to_the_valence_top_of_the_other_spin_eV": "over 3"}, "structure": {"cell": {"a": 8.011}, "sites": [["In", "4a", 0, 0, 0], ["V", "4b", 0.5, 0.5, 0.5], ["F", "24e", 0.258, 0, 0]], "relaxed_in": "r²SCAN+U (U = 1 eV on V)", "starting_structure": "a calculated one from the Alexandria database"}, "ground_state": {"method": "r²SCAN+U", "program": "dft", "energy_above_hull_meV_per_atom": 24, "magnetic_order": "ferromagnetic", "kind_of_order_is_decided_in_this_method": false}, "notes_on_the_results": {"notes": ["Holes, whose edge lies at X: 13.3 mₑ in all directions. Their density-of-states mass, that of one band with both spins which would hold as many carriers as all their valleys do, is 11.1 mₑ. At the edge's own wavevector, the next band of its spin lies 0.14 eV lower. Among the states within 0.1 eV of the edge, that vertical distance falls to zero. The other spin's edge lies about 3.27 eV lower.", "The gap of these bands, 1.82 eV, is well under HSE06's, 3.67, but HSE06 can overstate the gaps of such compounds, so either may be the nearer.", "The remaining notes are on the crystal's structure and ground state.", "The magnetic order is undecided, since the lowest states are too close to rank with confidence.", "The gap depends on the order: in r²SCAN+U and on the same k-points, another state, with opposed spins and no net moment, has a gap that is 0.10 eV wider."], "on_the_method": {"known_error": "We have no test on magnets or on bands as narrow as its electrons' and holes', whose masses depend strongly on the functional and the U, and whose real carriers often hop as small polarons."}}, "run_times": {"this_property": ["r²SCAN+U single point with band energies (8 atoms, 400 k-points, bands at 49 k-points, spin-polarised): 21 s on 4 vCPUs (AMD EPYC).", "r²SCAN+U single point with band energies, 3 runs (8 atoms, 400 k-points, spin-polarised): from 11 s (bands at 156 k-points) to 17 s (bands at 320 k-points) on 16 vCPUs (AMD EPYC), summing to 45 s.", "BoltzTraP2, band interpolation and Boltzmann transport (8 atoms, 3 bands, 165 irreducible k-points): 6 s on 4 vCPUs (AMD EPYC).", "Together these used 14 vCPU-minutes."]}}